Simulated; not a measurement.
{"material": "amorphous Al₀.₉Ba₀.₁O₁.₀₅N₀.₂₆ on GaN", "family": "amorphous insulators on GaN and silicon carbide", "design": {"channel": "GaN", "host": "Al", "guest": "Ba", "share": 0.1, "nitrogen": 0.2}, "what": "one periodic stack of amorphous Al₀.₉Ba₀.₁O₁.₀₅N₀.₂₆ and GaN(0001), with two interfaces", "formula": "Al51Ba6Ga120H18N137O66", "method": "Quenched from the melt with the learned potential PET-MAD, and partly relaxed in r²SCAN with the channel's inner planes held. The barriers use this stack's line-up, HSE06 edges for the channel, and dielectric-dependent PBE0 edges for the vibrating glass. The channel is two mirrored halves, whose backs are capped with hydrogen and face each other across a gap.", "check_against_measurements": {"summary": "Barriers for holes were compared with 18 photoemission values from three groups, mostly of simple oxides on GaN. A change of insulator within one group's values was 0.63 eV off, against 1.03 eV for predicting no change, but among the metal oxides alone it was hardly better than predicting no change. Barriers for electrons failed the same check (1.6 eV off, no better than no change), and oxynitrides, the interface's own dipole and the other properties are unchecked.", "properties": {"barrier for holes": {"bar": "missed, with an error in a change of 0.63 eV, where 0.5 was allowed and predicting no change gives 1.03", "least_change_taken_as_resolved": "0.65 eV"}}, "failed": {"barrier for electrons": "an error in a change of 1.63 eV, against a bar of 0.50 and 1.60 for predicting no change"}}, "known_limit": "Against 12 measured cases on GaN and SiC, ten of this method's conduction edges were within about 0.8 eV, as often high as low. MgO's was about 3 eV too low, and that of an oxide of Al and Ti 1.5 eV too high. So a change in the barrier for electrons between insulators was no better than predicting none.", "caveats": ["By our own rule, a cell is partly crystallised if its cations' strongest Bragg peak is over half a perfect crystal's. Glassy ones have 0.15 to 0.4 of it, and some lie between.", "The hybrid's gaps of these glasses can miss those of real films by about 2 eV either way. Silica's is 9.9 eV against a measured 8.9 (Afanas'ev and Stesmans, 2000), and MgO's barriers on GaN are 2.3 eV for holes and 0.1 for electrons, against a measured 1.2 and 2.8 (Supardan and colleagues, 2019)."], "against_photoemission": "This very pair wasn't compared. In the check's Al₂O₃ on GaN, the insulator's conduction edge over the channel's valence edge is 0.13 eV above the median of 3 series of measurements (whose values span 0.8 eV), and the barrier for holes is within 0.1 eV of the median of 2 series of measurements (whose values span 0.8 eV). Nitrogen moves the valence edge, and this design may miss by another amount.", "quench_ps": 13.8, "partly_crystallised": false, "strongest_bragg_peak_of_the_cations": 0.249, "barriers_ev": {"electrons": 2.77, "holes": -0.51}, "r2scan_gap_at_one_k_point_ev": 0.426, "largest_force_left_ev_angstrom": 0.122, "structure_from_learned_potential": {"lattice_angstrom": [[9.567, 5.524, 0.0], [-9.567, 5.524, 0.0], [0.0, 0.0, 48.481]], "sites_fractional": [["Ga", 0.0004, 0.5023, 0.5783], ["Ga", 0.166, 0.8334, 0.5783], ["Ga", 0.0024, 0.0032, 0.5781], ["Ga", 0.1717, 0.3365, 0.5775], ["Ga", 0.3335, 0.6668, 0.5812], ["Ga", 0.3338, 0.1659, 0.5777], ["Ga", 0.4969, 0.5016, 0.578], ["Ga", 0.6631, 0.8293, 0.5812], ["Ga", 0.4975, 0.9954, 0.5771], ["Ga", 0.6673, 0.3323, 0.5775], ["Ga", 0.8317, 0.6684, 0.5792], ["Ga", 0.8365, 0.168, 0.5777], ["N", 0.1664, 0.6664, 0.5657], ["N", 0.3326, 0.9993, 0.5644], ["N", 0.1682, 0.1679, 0.5644], ["N", 0.3326, 0.503, 0.5647], ["N", 0.5027, 0.8328, 0.5655], ["N", 0.5017, 0.3353, 0.5657], ["N", 0.6659, 0.666, 0.5661], ["N", 0.8313, 0.9974, 0.567], ["N", 0.6675, 0.1646, 0.5654], ["N", 0.832, 0.5014, 0.5657], ["N", 0.9981, 0.8343, 0.5657], ["N", 0.003, 0.3365, 0.5655], ["Ga", 0.1675, 0.6667, 0.5254], ["Ga", 0.333, 0.9997, 0.5246], ["Ga", 0.1669, 0.1668, 0.5246], ["Ga", 0.3331, 0.5011, 0.5249], ["Ga", 0.5004, 0.8325, 0.5255], ["Ga", 0.5001, 0.3338, 0.525], ["Ga", 0.6668, 0.6669, 0.5255], ["Ga", 0.8323, 0.9987, 0.5256], ["Ga", 0.6665, 0.1659, 0.5248], ["Ga", 0.8334, 0.5007, 0.5251], ["Ga", 1.0, 0.8334, 0.5252], ["Ga", 0.0009, 0.3343, 0.525], ["N", 0.0, 0.5, 0.512], ["N", 0.1667, 0.8333, 0.512], ["N", 0.0, 0.0, 0.512], ["N", 0.1667, 0.3333, 0.512], ["N", 0.3333, 0.6667, 0.512], ["N", 0.3333, 0.1667, 0.512], ["N", 0.5, 0.5, 0.512], ["N", 0.6667, 0.8333, 0.512], ["N", 0.5, 0.0, 0.512], ["N", 0.6667, 0.3333, 0.512], ["N", 0.8333, 0.6667, 0.512], ["N", 0.8333, 0.1667, 0.512], ["Ga", 0.0, 0.5, 0.4716], ["Ga", 0.1667, 0.8333, 0.4716], ["Ga", 0.0, 0.0, 0.4716], ["Ga", 0.1667, 0.3333, 0.4716], ["Ga", 0.3333, 0.6667, 0.4716], ["Ga", 0.3333, 0.1667, 0.4716], ["Ga", 0.5, 0.5, 0.4716], ["Ga", 0.6667, 0.8333, 0.4716], ["Ga", 0.5, 0.0, 0.4716], ["Ga", 0.6667, 0.3333, 0.4716], ["Ga", 0.8333, 0.6667, 0.4716], ["Ga", 0.8333, 0.1667, 0.4716], ["N", 0.1667, 0.6667, 0.4584], ["N", 0.3333, 1.0, 0.4584], ["N", 0.1667, 0.1667, 0.4584], ["N", 0.3333, 0.5, 0.4584], ["N", 0.5, 0.8333, 0.4584], ["N", 0.5, 0.3333, 0.4584], ["N", 0.6667, 0.6667, 0.4584], ["N", 0.8333, 1.0, 0.4584], ["N", 0.6667, 0.1667, 0.4584], ["N", 0.8333, 0.5, 0.4584], ["N", 0.0, 0.8333, 0.4584], ["N", 1.0, 0.3333, 0.4584], ["Ga", 0.1667, 0.6667, 0.418], ["Ga", 0.3333, 1.0, 0.418], ["Ga", 0.1667, 0.1667, 0.418], ["Ga", 0.3333, 0.5, 0.418], ["Ga", 0.5, 0.8333, 0.418], ["Ga", 0.5, 0.3333, 0.418], ["Ga", 0.6667, 0.6667, 0.418], ["Ga", 0.8333, 1.0, 0.418], ["Ga", 0.6667, 0.1667, 0.418], ["Ga", 0.8333, 0.5, 0.418], ["Ga", 0.0, 0.8333, 0.418], ["Ga", 1.0, 0.3333, 0.418], ["N", 0.0, 0.5, 0.4048], ["N", 0.1667, 0.8333, 0.4048], ["N", 0.0, 0.0, 0.4048], ["N", 0.1667, 0.3333, 0.4048], ["N", 0.3333, 0.6667, 0.4048], ["N", 0.3333, 0.1667, 0.4048], ["N", 0.5, 0.5, 0.4048], ["N", 0.6667, 0.8333, 0.4048], ["N", 0.5, 0.0, 0.4048], ["N", 0.6667, 0.3333, 0.4048], ["N", 0.8333, 0.6667, 0.4048], ["N", 0.8333, 0.1667, 0.4048], ["Ga", 0.0, 0.5, 0.3645], ["Ga", 0.1667, 0.8333, 0.3645], ["Ga", 0.0, 0.0, 0.3645], ["Ga", 0.1667, 0.3333, 0.3645], ["Ga", 0.3333, 0.6667, 0.3645], ["Ga", 0.3333, 0.1667, 0.3645], ["Ga", 0.5, 0.5, 0.3645], ["Ga", 0.6667, 0.8333, 0.3645], ["Ga", 0.5, 0.0, 0.3645], ["Ga", 0.6667, 0.3333, 0.3645], ["Ga", 0.8333, 0.6667, 0.3645], ["Ga", 0.8333, 0.1667, 0.3645], ["N", 0.1667, 0.6667, 0.3512], ["N", 0.3333, 1.0, 0.3512], ["N", 0.1667, 0.1667, 0.3512], ["N", 0.3333, 0.5, 0.3512], ["N", 0.5, 0.8333, 0.3512], ["N", 0.5, 0.3333, 0.3512], ["N", 0.6667, 0.6667, 0.3512], ["N", 0.8333, 1.0, 0.3512], ["N", 0.6667, 0.1667, 0.3512], ["N", 0.8333, 0.5, 0.3512], ["N", 0.0, 0.8333, 0.3512], ["N", 1.0, 0.3333, 0.3512], ["H", 0.3333, 1.0, 0.3302], ["H", 0.1667, 0.1667, 0.3302], ["H", 0.3333, 0.5, 0.3302], ["H", 0.5, 0.8333, 0.3302], ["H", 0.6667, 0.6667, 0.3302], ["H", 0.6667, 0.1667, 0.3302], ["H", 0.8333, 0.5, 0.3302], ["H", 0.0, 0.8333, 0.3302], ["H", 1.0, 0.3333, 0.3302], ["Ga", 0.0071, 0.5032, 0.0001], ["Ga", 0.1702, 0.8316, 0.9983], ["Ga", 0.9972, 0.0016, 0.0], ["Ga", 0.1703, 0.3351, 0.9985], ["Ga", 0.3348, 0.671, 0.999], ["Ga", 0.3309, 0.1599, 0.0009], ["Ga", 0.5047, 0.5083, 0.0035], ["Ga", 0.6706, 0.8406, 0.9999], ["Ga", 0.5011, 0.9981, 0.9973], ["Ga", 0.6674, 0.3336, 0.0065], ["Ga", 0.837, 0.6676, 0.0], ["Ga", 0.839, 0.1762, 0.0013], ["N", 0.1678, 0.6688, 0.0136], ["N", 0.335, 0.9976, 0.0133], ["N", 0.1669, 0.1659, 0.013], ["N", 0.3334, 0.5015, 0.0139], ["N", 0.5031, 0.8354, 0.0135], ["N", 0.4986, 0.3328, 0.0123], ["N", 0.6752, 0.6741, 0.0142], ["N", 0.8357, 0.0067, 0.0136], ["N", 0.6666, 0.1666, 0.0132], ["N", 0.8361, 0.5004, 0.013], ["N", 0.0037, 0.8359, 0.0114], ["N", 0.0069, 0.3383, 0.0135], ["Ga", 0.1678, 0.6676, 0.0535], ["Ga", 0.3336, 0.9986, 0.0533], ["Ga", 0.1663, 0.167, 0.0534], ["Ga", 0.3319, 0.5005, 0.0536], ["Ga", 0.5001, 0.8332, 0.0532], ["Ga", 0.4981, 0.3328, 0.0545], ["Ga", 0.6685, 0.669, 0.0541], ["Ga", 0.8334, 0.0002, 0.0538], ["Ga", 0.6658, 0.1639, 0.0542], ["Ga", 0.8357, 0.5019, 0.0543], ["Ga", 0.0017, 0.8344, 0.0529], ["Ga", 0.0019, 0.3343, 0.0537], ["N", 0.0, 0.5, 0.0668], ["N", 0.1667, 0.8333, 0.0668], ["N", 0.0, 0.0, 0.0668], ["N", 0.1667, 0.3333, 0.0668], ["N", 0.3333, 0.6667, 0.0668], ["N", 0.3333, 0.1667, 0.0668], ["N", 0.5, 0.5, 0.0668], ["N", 0.6667, 0.8333, 0.0668], ["N", 0.5, 0.0, 0.0668], ["N", 0.6667, 0.3333, 0.0668], ["N", 0.8333, 0.6667, 0.0668], ["N", 0.8333, 0.1667, 0.0668], ["Ga", 0.0, 0.5, 0.1071], ["Ga", 0.1667, 0.8333, 0.1071], ["Ga", 0.0, 0.0, 0.1071], ["Ga", 0.1667, 0.3333, 0.1071], ["Ga", 0.3333, 0.6667, 0.1071], ["Ga", 0.3333, 0.1667, 0.1071], ["Ga", 0.5, 0.5, 0.1071], ["Ga", 0.6667, 0.8333, 0.1071], ["Ga", 0.5, 0.0, 0.1071], ["Ga", 0.6667, 0.3333, 0.1071], ["Ga", 0.8333, 0.6667, 0.1071], ["Ga", 0.8333, 0.1667, 0.1071], ["N", 0.1667, 0.6667, 0.1203], ["N", 0.3333, 1.0, 0.1203], ["N", 0.1667, 0.1667, 0.1203], ["N", 0.3333, 0.5, 0.1203], ["N", 0.5, 0.8333, 0.1203], ["N", 0.5, 0.3333, 0.1203], ["N", 0.6667, 0.6667, 0.1203], ["N", 0.8333, 1.0, 0.1203], ["N", 0.6667, 0.1667, 0.1203], ["N", 0.8333, 0.5, 0.1203], ["N", 0.0, 0.8333, 0.1203], ["N", 1.0, 0.3333, 0.1203], ["Ga", 0.1667, 0.6667, 0.1607], ["Ga", 0.3333, 1.0, 0.1607], ["Ga", 0.1667, 0.1667, 0.1607], ["Ga", 0.3333, 0.5, 0.1607], ["Ga", 0.5, 0.8333, 0.1607], ["Ga", 0.5, 0.3333, 0.1607], ["Ga", 0.6667, 0.6667, 0.1607], ["Ga", 0.8333, 1.0, 0.1607], ["Ga", 0.6667, 0.1667, 0.1607], ["Ga", 0.8333, 0.5, 0.1607], ["Ga", 0.0, 0.8333, 0.1607], ["Ga", 1.0, 0.3333, 0.1607], ["N", 0.0, 0.5, 0.1739], ["N", 0.1667, 0.8333, 0.1739], ["N", 0.0, 0.0, 0.1739], ["N", 0.1667, 0.3333, 0.1739], ["N", 0.3333, 0.6667, 0.1739], ["N", 0.3333, 0.1667, 0.1739], ["N", 0.5, 0.5, 0.1739], ["N", 0.6667, 0.8333, 0.1739], ["N", 0.5, 0.0, 0.1739], ["N", 0.6667, 0.3333, 0.1739], ["N", 0.8333, 0.6667, 0.1739], ["N", 0.8333, 0.1667, 0.1739], ["Ga", 0.0, 0.5, 0.2143], ["Ga", 0.1667, 0.8333, 0.2143], ["Ga", 0.0, 0.0, 0.2143], ["Ga", 0.1667, 0.3333, 0.2143], ["Ga", 0.3333, 0.6667, 0.2143], ["Ga", 0.3333, 0.1667, 0.2143], ["Ga", 0.5, 0.5, 0.2143], ["Ga", 0.6667, 0.8333, 0.2143], ["Ga", 0.5, 0.0, 0.2143], ["Ga", 0.6667, 0.3333, 0.2143], ["Ga", 0.8333, 0.6667, 0.2143], ["Ga", 0.8333, 0.1667, 0.2143], ["N", 0.1667, 0.6667, 0.2275], ["N", 0.3333, 1.0, 0.2275], ["N", 0.1667, 0.1667, 0.2275], ["N", 0.3333, 0.5, 0.2275], ["N", 0.5, 0.8333, 0.2275], ["N", 0.5, 0.3333, 0.2275], ["N", 0.6667, 0.6667, 0.2275], ["N", 0.8333, 1.0, 0.2275], ["N", 0.6667, 0.1667, 0.2275], ["N", 0.8333, 0.5, 0.2275], ["N", 0.0, 0.8333, 0.2275], ["N", 1.0, 0.3333, 0.2275], ["H", 0.3333, 1.0, 0.2485], ["H", 0.1667, 0.1667, 0.2485], ["H", 0.3333, 0.5, 0.2485], ["H", 0.5, 0.8333, 0.2485], ["H", 0.6667, 0.6667, 0.2485], ["H", 0.6667, 0.1667, 0.2485], ["H", 0.8333, 0.5, 0.2485], ["H", 0.0, 0.8333, 0.2485], ["H", 1.0, 0.3333, 0.2485], ["N", 0.3607, 0.4915, 0.9152], ["O", 0.8436, 0.1051, 0.9147], ["Al", 0.3688, 0.6138, 0.7793], ["Al", 0.4866, 0.2795, 0.6838], ["O", 0.3301, 0.25, 0.7551], ["Al", 0.1814, 0.3452, 0.9202], ["Al", 0.7563, 0.7427, 0.6416], ["O", 0.3608, 0.4429, 0.7145], ["O", 0.6737, 0.4932, 0.7846], ["O", 0.9428, 0.2465, 0.7142], ["O", 0.5061, 0.1507, 0.6642], ["Al", 0.3275, 0.1623, 0.8962], ["O", 0.1942, 0.1833, 0.9141], ["Al", 0.1718, 0.0058, 0.6299], ["N", 0.5191, 0.6486, 0.872], ["Al", 0.3652, 0.8604, 0.7398], ["Al", 0.8286, 0.1438, 0.8802], ["Al", 0.3265, 0.832, 0.6301], ["O", 0.8529, 0.1963, 0.9632], ["O", 0.392, 0.6178, 0.6719], ["O", 0.2334, 0.7245, 0.717], ["O", 0.9982, 0.6878, 0.6662], ["N", 0.7537, 0.9674, 0.864], ["N", 0.1606, 0.8337, 0.618], ["Ba", 0.1436, 0.663, 0.8213], ["O", 0.5222, 0.8003, 0.9131], ["Al", 0.1685, 0.1529, 0.9507], ["O", 0.8139, 0.6552, 0.962], ["Al", 0.6725, 0.3415, 0.899], ["O", 0.8703, 0.8639, 0.6652], ["Al", 0.8791, 0.9041, 0.8628], ["Al", 0.4375, 0.181, 0.7433], ["Al", 0.4995, 0.1576, 0.6283], ["N", 0.0161, 0.9042, 0.7734], ["O", 0.8603, 0.4071, 0.8187], ["O", 0.3877, 0.3423, 0.665], ["O", 0.3734, 0.3885, 0.8392], ["O", 0.4443, 0.8704, 0.8672], ["Al", 0.4023, 0.0021, 0.6882], ["Al", 0.9831, 0.344, 0.6836], ["N", 0.0074, 0.9651, 0.8352], ["Al", 0.1706, 0.9678, 0.8436], ["O", 0.3301, 0.8428, 0.6669], ["O", 0.3108, 0.128, 0.8594], ["Ba", 0.142, 0.1618, 0.7083], ["O", 0.641, 0.3815, 0.84], ["O", 0.4909, 0.5724, 0.7648], ["Al", 0.6762, 0.6862, 0.951], ["O", 0.8741, 0.1093, 0.7837], ["O", 0.7872, 0.5098, 0.8852], ["O", 0.7376, 0.2492, 0.8783], ["O", 0.2279, 0.4453, 0.7702], ["O", 0.5203, 0.5483, 0.9662], ["Al", 0.8218, 0.5731, 0.9287], ["O", 0.8904, 0.5116, 0.7206], ["N", 0.0563, 0.4043, 0.9152], ["O", 0.6546, 0.791, 0.6192], ["O", 0.3841, 0.1405, 0.7066], ["Al", 0.5856, 0.8407, 0.8783], ["Al", 0.332, 0.98, 0.9472], ["O", 0.1809, 0.3152, 0.6163], ["N", 0.7501, 0.8049, 0.7908], ["O", 0.9964, 0.5377, 0.8649], ["O", 0.8323, 0.3108, 0.6654], ["O", 0.1839, 0.8186, 0.9594], ["O", 0.992, 0.035, 0.9607], ["O", 0.0101, 0.5076, 0.962], ["Al", 0.7175, 0.4772, 0.7255], ["O", 0.0998, 0.5303, 0.6842], ["N", 0.2084, 0.3316, 0.9602], ["O", 0.3823, 0.6392, 0.8153], ["O", 0.2284, 0.9344, 0.8124], ["Al", 0.8142, 0.4007, 0.8546], ["Al", 0.2035, 0.9642, 0.7779], ["Al", 0.8337, 0.3295, 0.631], ["Al", 0.9161, 0.8254, 0.8074], ["O", 0.2925, 0.1082, 0.9625], ["O", 0.0303, 0.2273, 0.6651], ["Al", 0.2763, 0.6693, 0.6853], ["Al", 0.1439, 0.6543, 0.9393], ["Al", 0.3076, 0.8649, 0.8868], ["O", 0.163, 0.0015, 0.6653], ["O", 0.8946, 0.6671, 0.8209], ["N", 0.3413, 0.1684, 0.6177], ["N", 0.4893, 0.9859, 0.9591], ["Al", 0.8716, 0.9638, 0.77], ["O", 0.4904, 0.954, 0.7122], ["O", 0.3956, 0.7722, 0.7668], ["O", 0.9809, 0.2718, 0.8624], ["O", 0.8467, 0.6808, 0.6186], ["O", 0.9994, 0.6577, 0.9187], ["O", 0.903, 0.7934, 0.8836], ["O", 0.8664, 0.941, 0.7338], ["Al", 0.0691, 0.4383, 0.8783], ["O", 0.4716, 0.9955, 0.616], ["O", 0.0299, 0.0344, 0.6171], ["Al", 0.761, 0.4929, 0.8126], ["Al", 0.913, 0.3503, 0.9401], ["O", 0.2566, 0.716, 0.9085], ["Al", 0.3918, 0.5533, 0.8449], ["O", 0.6739, 0.6017, 0.9201], ["Al", 0.0122, 0.8496, 0.678], ["O", 0.2439, 0.5371, 0.8658], ["O", 0.8764, 0.2019, 0.616], ["Al", 0.473, 0.5134, 0.6854], ["N", 0.0369, 0.8157, 0.7128], ["Al", 0.3642, 0.6387, 0.8962], ["Al", 0.5017, 0.8331, 0.9478], ["O", 0.1563, 0.8281, 0.8667], ["Al", 0.3576, 0.5146, 0.9525], ["O", 0.5991, 0.4465, 0.697], ["Al", 0.4671, 0.313, 0.8522], ["O", 0.7569, 0.6479, 0.7399], ["Ba", 0.0922, 0.2359, 0.8166], ["N", 0.3353, 0.6656, 0.9601], ["N", 0.4985, 0.3289, 0.892], ["O", 0.6031, 0.6292, 0.6596], ["Al", 0.6677, 0.6361, 0.772], ["O", 0.3286, 0.0093, 0.9102], ["Ba", 0.7495, 0.0062, 0.6944], ["Al", 0.0385, 0.6492, 0.7039], ["N", 0.35, 0.0014, 0.7568], ["Al", 0.997, 0.6686, 0.631], ["Al", 0.0187, 0.1846, 0.6309], ["Al", 0.3405, 0.33, 0.6299], ["Al", 0.9222, 0.8123, 0.7382], ["Al", 0.4782, 0.6517, 0.6362], ["O", 0.6193, 0.3051, 0.7402], ["O", 0.7648, 0.3825, 0.9319], ["Ba", 0.6078, 0.9283, 0.8095], ["Al", 0.8337, 0.0367, 0.9469], ["N", 0.6846, 0.856, 0.9598], ["O", 0.6666, 0.2941, 0.6164], ["Ba", 0.8814, 0.3271, 0.7568], ["N", 0.3516, 0.691, 0.6189], ["Al", 0.3512, 0.4162, 0.75], ["Al", 0.97, 0.6782, 0.8821], ["O", 0.4608, 0.4945, 0.6159], ["O", 0.9616, 0.5008, 0.6171], ["Al", 0.5254, 0.5188, 0.8976]]}, "structure_after_r2scan": {"lattice_angstrom": [[9.567, 5.524, 0.0], [-9.567, 5.524, 0.0], [0.0, 0.0, 48.481]], "sites_fractional": [["Ga", 0.9989, 0.5004, 0.5785], ["Ga", 0.1649, 0.8316, 0.5787], ["Ga", 0.0016, 0.0017, 0.5785], ["Ga", 0.1704, 0.3347, 0.5778], ["Ga", 0.3323, 0.6652, 0.5812], ["Ga", 0.3319, 0.1634, 0.5782], ["Ga", 0.4954, 0.4995, 0.5783], ["Ga", 0.6619, 0.8273, 0.5814], ["Ga", 0.4966, 0.9939, 0.5776], ["Ga", 0.6658, 0.3306, 0.5779], ["Ga", 0.8302, 0.6668, 0.5793], ["Ga", 0.8353, 0.1664, 0.578], ["N", 0.1648, 0.6647, 0.5656], ["N", 0.3319, 0.9976, 0.5645], ["N", 0.1671, 0.1663, 0.5645], ["N", 0.3315, 0.5011, 0.5647], ["N", 0.5022, 0.832, 0.5656], ["N", 0.5004, 0.3332, 0.5658], ["N", 0.6645, 0.6643, 0.566], ["N", 0.8306, 0.9961, 0.567], ["N", 0.6666, 0.1633, 0.5655], ["N", 0.8304, 0.4996, 0.5657], ["N", 0.9972, 0.833, 0.5657], ["N", 0.002, 0.3351, 0.5655], ["Ga", 0.1673, 0.6666, 0.5256], ["Ga", 0.3329, 0.9995, 0.5249], ["Ga", 0.1669, 0.1667, 0.5248], ["Ga", 0.3329, 0.5009, 0.5251], ["Ga", 0.5005, 0.8327, 0.5257], ["Ga", 0.4999, 0.3336, 0.5253], ["Ga", 0.6665, 0.6667, 0.5256], ["Ga", 0.8322, 0.9985, 0.5259], ["Ga", 0.6663, 0.1657, 0.5251], ["Ga", 0.8331, 0.5005, 0.5253], ["Ga", 0.9999, 0.8334, 0.5254], ["Ga", 0.001, 0.3343, 0.5251], ["N", 0.0, 0.5, 0.512], ["N", 0.1667, 0.8333, 0.512], ["N", 0.0, 0.0, 0.512], ["N", 0.1667, 0.3333, 0.512], ["N", 0.3333, 0.6667, 0.512], ["N", 0.3333, 0.1667, 0.512], ["N", 0.5, 0.5, 0.512], ["N", 0.6667, 0.8333, 0.512], ["N", 0.5, 0.0, 0.512], ["N", 0.6667, 0.3333, 0.512], ["N", 0.8333, 0.6667, 0.512], ["N", 0.8333, 0.1667, 0.512], ["Ga", 0.0, 0.5, 0.4716], ["Ga", 0.1667, 0.8333, 0.4716], ["Ga", 0.0, 0.0, 0.4716], ["Ga", 0.1667, 0.3333, 0.4716], ["Ga", 0.3333, 0.6667, 0.4716], ["Ga", 0.3333, 0.1667, 0.4716], ["Ga", 0.5, 0.5, 0.4716], ["Ga", 0.6667, 0.8333, 0.4716], ["Ga", 0.5, 0.0, 0.4716], ["Ga", 0.6667, 0.3333, 0.4716], ["Ga", 0.8333, 0.6667, 0.4716], ["Ga", 0.8333, 0.1667, 0.4716], ["N", 0.1667, 0.6667, 0.4584], ["N", 0.3333, 1.0, 0.4584], ["N", 0.1667, 0.1667, 0.4584], ["N", 0.3333, 0.5, 0.4584], ["N", 0.5, 0.8333, 0.4584], ["N", 0.5, 0.3333, 0.4584], ["N", 0.6667, 0.6667, 0.4584], ["N", 0.8333, 1.0, 0.4584], ["N", 0.6667, 0.1667, 0.4584], ["N", 0.8333, 0.5, 0.4584], ["N", 0.0, 0.8333, 0.4584], ["N", 1.0, 0.3333, 0.4584], ["Ga", 0.1667, 0.6667, 0.418], ["Ga", 0.3333, 1.0, 0.418], ["Ga", 0.1667, 0.1667, 0.418], ["Ga", 0.3333, 0.5, 0.418], ["Ga", 0.5, 0.8333, 0.418], ["Ga", 0.5, 0.3333, 0.418], ["Ga", 0.6667, 0.6667, 0.418], ["Ga", 0.8333, 1.0, 0.418], ["Ga", 0.6667, 0.1667, 0.418], ["Ga", 0.8333, 0.5, 0.418], ["Ga", 0.0, 0.8333, 0.418], ["Ga", 1.0, 0.3333, 0.418], ["N", 0.0, 0.5, 0.4048], ["N", 0.1667, 0.8333, 0.4048], ["N", 0.0, 0.0, 0.4048], ["N", 0.1667, 0.3333, 0.4048], ["N", 0.3333, 0.6667, 0.4048], ["N", 0.3333, 0.1667, 0.4048], ["N", 0.5, 0.5, 0.4048], ["N", 0.6667, 0.8333, 0.4048], ["N", 0.5, 0.0, 0.4048], ["N", 0.6667, 0.3333, 0.4048], ["N", 0.8333, 0.6667, 0.4048], ["N", 0.8333, 0.1667, 0.4048], ["Ga", 0.0, 0.5, 0.3645], ["Ga", 0.1667, 0.8333, 0.3645], ["Ga", 0.0, 0.0, 0.3645], ["Ga", 0.1667, 0.3333, 0.3645], ["Ga", 0.3333, 0.6667, 0.3645], ["Ga", 0.3333, 0.1667, 0.3645], ["Ga", 0.5, 0.5, 0.3645], ["Ga", 0.6667, 0.8333, 0.3645], ["Ga", 0.5, 0.0, 0.3645], ["Ga", 0.6667, 0.3333, 0.3645], ["Ga", 0.8333, 0.6667, 0.3645], ["Ga", 0.8333, 0.1667, 0.3645], ["N", 0.1667, 0.6667, 0.3512], ["N", 0.3333, 1.0, 0.3512], ["N", 0.1667, 0.1667, 0.3512], ["N", 0.3333, 0.5, 0.3512], ["N", 0.5, 0.8333, 0.3512], ["N", 0.5, 0.3333, 0.3512], ["N", 0.6667, 0.6667, 0.3512], ["N", 0.8333, 1.0, 0.3512], ["N", 0.6667, 0.1667, 0.3512], ["N", 0.8333, 0.5, 0.3512], ["N", 0.0, 0.8333, 0.3512], ["N", 1.0, 0.3333, 0.3512], ["H", 0.3333, 1.0, 0.3302], ["H", 0.1667, 0.1667, 0.3302], ["H", 0.3333, 0.5, 0.3302], ["H", 0.5, 0.8333, 0.3302], ["H", 0.6667, 0.6667, 0.3302], ["H", 0.6667, 0.1667, 0.3302], ["H", 0.8333, 0.5, 0.3302], ["H", 0.0, 0.8333, 0.3302], ["H", 1.0, 0.3333, 0.3302], ["Ga", 0.0066, 0.5027, 0.9994], ["Ga", 0.1685, 0.8314, 0.9984], ["Ga", 0.996, 0.0012, 1.0], ["Ga", 0.1685, 0.3338, 0.9982], ["Ga", 0.3334, 0.6701, 0.9988], ["Ga", 0.3295, 0.1595, 0.0007], ["Ga", 0.5016, 0.5073, 0.0033], ["Ga", 0.6686, 0.8403, 0.9999], ["Ga", 0.499, 0.9971, 0.997], ["Ga", 0.6672, 0.3336, 0.0053], ["Ga", 0.8345, 0.6667, 0.9993], ["Ga", 0.8374, 0.175, 0.0003], ["N", 0.1662, 0.6683, 0.0135], ["N", 0.3336, 0.9974, 0.0133], ["N", 0.1659, 0.1652, 0.0131], ["N", 0.331, 0.5002, 0.0141], ["N", 0.5015, 0.8352, 0.0136], ["N", 0.4981, 0.3324, 0.0121], ["N", 0.6732, 0.6731, 0.0142], ["N", 0.8348, 0.0066, 0.0136], ["N", 0.6659, 0.1665, 0.0128], ["N", 0.8357, 0.5004, 0.0127], ["N", 0.0015, 0.8349, 0.0115], ["N", 0.0045, 0.3371, 0.0132], ["Ga", 0.1674, 0.6674, 0.0533], ["Ga", 0.3335, 0.9985, 0.0531], ["Ga", 0.1661, 0.167, 0.0533], ["Ga", 0.3314, 0.5003, 0.0536], ["Ga", 0.4998, 0.8332, 0.0531], ["Ga", 0.4982, 0.3328, 0.0541], ["Ga", 0.6684, 0.669, 0.0538], ["Ga", 0.8333, 0.0005, 0.0535], ["Ga", 0.6659, 0.1641, 0.0537], ["Ga", 0.8355, 0.5017, 0.0538], ["Ga", 0.0012, 0.8341, 0.0527], ["Ga", 0.0015, 0.3341, 0.0532], ["N", 0.0, 0.5, 0.0668], ["N", 0.1667, 0.8333, 0.0668], ["N", 0.0, 0.0, 0.0668], ["N", 0.1667, 0.3333, 0.0668], ["N", 0.3333, 0.6667, 0.0668], ["N", 0.3333, 0.1667, 0.0668], ["N", 0.5, 0.5, 0.0668], ["N", 0.6667, 0.8333, 0.0668], ["N", 0.5, 0.0, 0.0668], ["N", 0.6667, 0.3333, 0.0668], ["N", 0.8333, 0.6667, 0.0668], ["N", 0.8333, 0.1667, 0.0668], ["Ga", 0.0, 0.5, 0.1071], ["Ga", 0.1667, 0.8333, 0.1071], ["Ga", 0.0, 0.0, 0.1071], ["Ga", 0.1667, 0.3333, 0.1071], ["Ga", 0.3333, 0.6667, 0.1071], ["Ga", 0.3333, 0.1667, 0.1071], ["Ga", 0.5, 0.5, 0.1071], ["Ga", 0.6667, 0.8333, 0.1071], ["Ga", 0.5, 0.0, 0.1071], ["Ga", 0.6667, 0.3333, 0.1071], ["Ga", 0.8333, 0.6667, 0.1071], ["Ga", 0.8333, 0.1667, 0.1071], ["N", 0.1667, 0.6667, 0.1203], ["N", 0.3333, 1.0, 0.1203], ["N", 0.1667, 0.1667, 0.1203], ["N", 0.3333, 0.5, 0.1203], ["N", 0.5, 0.8333, 0.1203], ["N", 0.5, 0.3333, 0.1203], ["N", 0.6667, 0.6667, 0.1203], ["N", 0.8333, 1.0, 0.1203], ["N", 0.6667, 0.1667, 0.1203], ["N", 0.8333, 0.5, 0.1203], ["N", 0.0, 0.8333, 0.1203], ["N", 1.0, 0.3333, 0.1203], ["Ga", 0.1667, 0.6667, 0.1607], ["Ga", 0.3333, 1.0, 0.1607], ["Ga", 0.1667, 0.1667, 0.1607], ["Ga", 0.3333, 0.5, 0.1607], ["Ga", 0.5, 0.8333, 0.1607], ["Ga", 0.5, 0.3333, 0.1607], ["Ga", 0.6667, 0.6667, 0.1607], ["Ga", 0.8333, 1.0, 0.1607], ["Ga", 0.6667, 0.1667, 0.1607], ["Ga", 0.8333, 0.5, 0.1607], ["Ga", 0.0, 0.8333, 0.1607], ["Ga", 1.0, 0.3333, 0.1607], ["N", 0.0, 0.5, 0.1739], ["N", 0.1667, 0.8333, 0.1739], ["N", 0.0, 0.0, 0.1739], ["N", 0.1667, 0.3333, 0.1739], ["N", 0.3333, 0.6667, 0.1739], ["N", 0.3333, 0.1667, 0.1739], ["N", 0.5, 0.5, 0.1739], ["N", 0.6667, 0.8333, 0.1739], ["N", 0.5, 0.0, 0.1739], ["N", 0.6667, 0.3333, 0.1739], ["N", 0.8333, 0.6667, 0.1739], ["N", 0.8333, 0.1667, 0.1739], ["Ga", 0.0, 0.5, 0.2143], ["Ga", 0.1667, 0.8333, 0.2143], ["Ga", 0.0, 0.0, 0.2143], ["Ga", 0.1667, 0.3333, 0.2143], ["Ga", 0.3333, 0.6667, 0.2143], ["Ga", 0.3333, 0.1667, 0.2143], ["Ga", 0.5, 0.5, 0.2143], ["Ga", 0.6667, 0.8333, 0.2143], ["Ga", 0.5, 0.0, 0.2143], ["Ga", 0.6667, 0.3333, 0.2143], ["Ga", 0.8333, 0.6667, 0.2143], ["Ga", 0.8333, 0.1667, 0.2143], ["N", 0.1667, 0.6667, 0.2275], ["N", 0.3333, 1.0, 0.2275], ["N", 0.1667, 0.1667, 0.2275], ["N", 0.3333, 0.5, 0.2275], ["N", 0.5, 0.8333, 0.2275], ["N", 0.5, 0.3333, 0.2275], ["N", 0.6667, 0.6667, 0.2275], ["N", 0.8333, 1.0, 0.2275], ["N", 0.6667, 0.1667, 0.2275], ["N", 0.8333, 0.5, 0.2275], ["N", 0.0, 0.8333, 0.2275], ["N", 1.0, 0.3333, 0.2275], ["H", 0.3333, 1.0, 0.2485], ["H", 0.1667, 0.1667, 0.2485], ["H", 0.3333, 0.5, 0.2485], ["H", 0.5, 0.8333, 0.2485], ["H", 0.6667, 0.6667, 0.2485], ["H", 0.6667, 0.1667, 0.2485], ["H", 0.8333, 0.5, 0.2485], ["H", 0.0, 0.8333, 0.2485], ["H", 1.0, 0.3333, 0.2485], ["N", 0.3497, 0.4873, 0.9148], ["O", 0.8421, 0.0821, 0.9132], ["Al", 0.3571, 0.6025, 0.779], ["Al", 0.4791, 0.2726, 0.6846], ["O", 0.3195, 0.2424, 0.7551], ["Al", 0.1731, 0.3395, 0.9196], ["Al", 0.7513, 0.7373, 0.6419], ["O", 0.3519, 0.4343, 0.714], ["O", 0.6434, 0.4801, 0.7909], ["O", 0.9307, 0.2327, 0.7144], ["O", 0.5004, 0.1445, 0.6649], ["Al", 0.3231, 0.1572, 0.8959], ["O", 0.1904, 0.1797, 0.914], ["Al", 0.1671, 0.0004, 0.6308], ["N", 0.5071, 0.6404, 0.8715], ["Al", 0.3563, 0.8528, 0.7404], ["Al", 0.8133, 0.13, 0.8807], ["Al", 0.3234, 0.8273, 0.6307], ["O", 0.8491, 0.1921, 0.9621], ["O", 0.3863, 0.6124, 0.6719], ["O", 0.2268, 0.7182, 0.7172], ["O", 0.9911, 0.6794, 0.6663], ["N", 0.7409, 0.96, 0.8626], ["N", 0.1574, 0.8294, 0.6181], ["Ba", 0.1348, 0.6558, 0.821], ["O", 0.5143, 0.7958, 0.9129], ["Al", 0.1659, 0.151, 0.9504], ["O", 0.8058, 0.6519, 0.9618], ["Al", 0.6701, 0.3419, 0.8979], ["O", 0.8651, 0.8574, 0.6654], ["Al", 0.87, 0.9007, 0.862], ["Al", 0.427, 0.1725, 0.7442], ["Al", 0.497, 0.1538, 0.6292], ["N", 0.0076, 0.8961, 0.7736], ["O", 0.8555, 0.396, 0.8141], ["O", 0.3844, 0.337, 0.6648], ["O", 0.3731, 0.3789, 0.8393], ["O", 0.4271, 0.8522, 0.8674], ["Al", 0.3974, 0.9956, 0.6892], ["Al", 0.9759, 0.335, 0.6845], ["N", 0.0012, 0.9627, 0.8349], ["Al", 0.1615, 0.9597, 0.8438], ["O", 0.327, 0.8377, 0.6673], ["O", 0.3077, 0.1183, 0.8595], ["Ba", 0.128, 0.1481, 0.7102], ["O", 0.6472, 0.3627, 0.8424], ["O", 0.4825, 0.5673, 0.764], ["Al", 0.6683, 0.6845, 0.9512], ["O", 0.87, 0.1018, 0.7827], ["O", 0.778, 0.5182, 0.8902], ["O", 0.7218, 0.2334, 0.8797], ["O", 0.2179, 0.4347, 0.7692], ["O", 0.5122, 0.5461, 0.9664], ["Al", 0.809, 0.5704, 0.927], ["O", 0.8806, 0.4974, 0.7203], ["N", 0.0366, 0.3804, 0.9132], ["O", 0.6512, 0.7865, 0.6191], ["O", 0.3775, 0.1332, 0.7072], ["Al", 0.5758, 0.8315, 0.8779], ["Al", 0.3287, 0.9798, 0.9469], ["O", 0.1777, 0.3111, 0.6163], ["N", 0.7408, 0.7959, 0.7921], ["O", 0.9716, 0.522, 0.8641], ["O", 0.8278, 0.3049, 0.6656], ["O", 0.18, 0.82, 0.9597], ["O", 0.9905, 0.0326, 0.9612], ["O", 0.0113, 0.5059, 0.9613], ["Al", 0.7096, 0.4673, 0.7259], ["O", 0.0936, 0.5212, 0.6848], ["N", 0.2038, 0.3292, 0.96], ["O", 0.3669, 0.6224, 0.815], ["O", 0.219, 0.9236, 0.8128], ["Al", 0.8197, 0.3519, 0.8497], ["Al", 0.1939, 0.9545, 0.7784], ["Al", 0.8315, 0.3266, 0.6314], ["Al", 0.9088, 0.8184, 0.8077], ["O", 0.291, 0.1084, 0.9626], ["O", 0.0301, 0.2253, 0.6654], ["Al", 0.2696, 0.6615, 0.6858], ["Al", 0.1345, 0.6592, 0.9392], ["Al", 0.294, 0.8554, 0.8867], ["O", 0.1553, 0.9918, 0.666], ["O", 0.8913, 0.6607, 0.821], ["N", 0.3379, 0.1633, 0.6179], ["N", 0.4856, 0.9845, 0.9588], ["Al", 0.8594, 0.9504, 0.7702], ["O", 0.4845, 0.9466, 0.7131], ["O", 0.3826, 0.7618, 0.7675], ["O", 0.9411, 0.2735, 0.8578], ["O", 0.8432, 0.6779, 0.6184], ["O", 0.9926, 0.6575, 0.9191], ["O", 0.892, 0.7889, 0.8825], ["O", 0.8494, 0.9212, 0.7342], ["Al", 0.0543, 0.4317, 0.8774], ["O", 0.4684, 0.9919, 0.6163], ["O", 0.0276, 0.0315, 0.6172], ["Al", 0.7557, 0.4859, 0.8148], ["Al", 0.9058, 0.3497, 0.9396], ["O", 0.2443, 0.7067, 0.9085], ["Al", 0.3816, 0.54, 0.8446], ["O", 0.6589, 0.6031, 0.9206], ["Al", 0.004, 0.8394, 0.6789], ["O", 0.2285, 0.5228, 0.8652], ["O", 0.8753, 0.2002, 0.616], ["Al", 0.4662, 0.5065, 0.6854], ["N", 0.0253, 0.8019, 0.7136], ["Al", 0.3532, 0.6336, 0.8951], ["Al", 0.4979, 0.8318, 0.9472], ["O", 0.1431, 0.8173, 0.8667], ["Al", 0.3509, 0.513, 0.9518], ["O", 0.593, 0.4404, 0.6974], ["Al", 0.4685, 0.3054, 0.8525], ["O", 0.7498, 0.6294, 0.7434], ["Ba", 0.0911, 0.2278, 0.8127], ["N", 0.3324, 0.6657, 0.9602], ["N", 0.4921, 0.3253, 0.892], ["O", 0.598, 0.6235, 0.6596], ["Al", 0.6548, 0.6235, 0.7746], ["O", 0.3196, 0.0019, 0.9102], ["Ba", 0.7382, 0.9915, 0.6961], ["Al", 0.0294, 0.6377, 0.7044], ["N", 0.3397, 0.9929, 0.7572], ["Al", 0.9926, 0.6648, 0.6312], ["Al", 0.0162, 0.1816, 0.6315], ["Al", 0.3367, 0.3252, 0.6302], ["Al", 0.9113, 0.7972, 0.7394], ["Al", 0.4732, 0.6463, 0.6366], ["O", 0.6094, 0.2981, 0.7414], ["O", 0.7574, 0.3778, 0.9327], ["Ba", 0.5916, 0.9105, 0.8094], ["Al", 0.8322, 0.0314, 0.9465], ["N", 0.6806, 0.8555, 0.9601], ["O", 0.6636, 0.2899, 0.6165], ["Ba", 0.8619, 0.3099, 0.7574], ["N", 0.3488, 0.6872, 0.6189], ["Al", 0.3442, 0.4094, 0.7494], ["Al", 0.9528, 0.6684, 0.8815], ["O", 0.4566, 0.4894, 0.6158], ["O", 0.9583, 0.4975, 0.617], ["Al", 0.5159, 0.5142, 0.8975]]}, "definitions": "The barrier for holes is the channel's valence edge less the insulator's, and that for electrons is the insulator's conduction edge less the channel's. By our own rule, the glass's valence edge passes over one filled level for every 20 anions, which in oxides usually puts it 0.2 to 0.7 eV under the highest, and with nitrogen can put it further. Its conduction edge passes over up to as many empty levels that are spread over fewer than ten atoms.", "run_times": ["r²SCAN and HSE06 on the channel's crystal (4 atoms): 11 s on 16 vCPUs (Intel Xeon).", "melt, quench and vibrations of the glass with PET-MAD, 6 runs (123 atoms): 1,304 to 2,643 s each on 4 vCPUs (AMD EPYC, Intel Xeon).", "r²SCAN relaxation of the glass in the DFT code, 6 runs (123 atoms): 203 to 426 s each on 16 vCPUs (AMD EPYC, Intel Xeon).", "levels of the glass in the DFT code, once with HSE06 and twice with dielectric-dependent PBE0, 6 runs (123 atoms): 145 to 244 s each on 16 vCPUs (AMD EPYC).", "melt and quench of the insulator on the channel with PET-MAD, 10 runs (308 atoms): 879 to 1,975 s each on 16 vCPUs (AMD EPYC, Intel Xeon).", "r²SCAN relaxation of the stack in the DFT code, 10 runs (398 atoms): 389 to 859 s each on 16 vCPUs (AMD EPYC, Intel Xeon)."]}